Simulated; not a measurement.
{"formula": "La3MnAlS7", "space_group": "P6_3", "property": "band gap", "method": {"name": "HSE06, without phonons or spin–orbit coupling", "program": "dft", "known_error": "In our tests on eight chalcogenides of divalent manganese, HSE06 missed the measured gap by 0.3 eV on average, and was about 1 eV too narrow in the one oxide."}, "notes": ["HSE06's band edges were sought on its k-mesh, at points where the ground state's bands lie at or near their edges, and where its own levels pointed to a narrower gap. So a place that symmetry doesn't fix is usually taken from those bands, and is only rough.", "Excitations within a partly filled d shell can absorb light far below this gap.", "Coordinates of k are in the reciprocal axes of the conventional cell.", "The remaining notes are on the crystal's structure and ground state.", "r²SCAN can choose the wrong magnetic order, or give one to a crystal that really has none."], "structure": {"cell": {"a": 10.261, "c": 6.063}, "sites": [["La", "6c", 0.1379, 0.3749, 0], ["Mn", "2a", 0, 0, 0.2812], ["Al", "2b", "1/3", "2/3", 0.4196], ["S", "2b", "1/3", "2/3", 0.785], ["S", "6c", 0.087, 0.2332, 0.5392], ["S", "6c", 0.1033, 0.5843, 0.2739]], "relaxed_in": "r²SCAN", "starting_structure": "a calculated one from the Materials Project"}, "values": {"band_gap_eV": 3.0, "gap_type": "indirect", "valence_top_at": "A", "conduction_bottom_at": "near k = (0.3, 0.3, 0)", "least_direct_gap_eV": 3.11, "least_direct_gap_at": "near k = (0.3, 0.3, 0)"}, "ground_state": {"method": "r²SCAN", "program": "dft", "energy_above_hull_meV_per_atom": 0, "band_gap_eV": 2.13, "magnetic_order": "antiferromagnetic"}, "run_times": {"this_property": ["HSE06 single point with band energies (24 atoms, 16 k-points, bands at 3 k-points, spin-polarised): 5.5 min on 16 vCPUs (AMD EPYC)."]}}